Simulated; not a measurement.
{"formula": "TbFe4P12", "space_group": "Im-3", "property": "Mössbauer parameters", "of": {"nucleus": "57Fe"}, "method": {"name": "r²SCAN", "program": "our DFT code", "known_error": "In our tests its isomer shifts missed 37 measured ones by 0.07 mm/s on average, and its splittings were typically a quarter off, but far more in FeSi, FeP and FeSe and where d orbitals are nearly degenerate."}, "notes": ["The parameters are for atoms at rest. Velocities are for the γ ray of 14.41 keV. The splitting has the sign of eQVzz, for the excited level's tabulated quadrupole moment Q of +160 mb (Stone, IAEA, INDC(NDS)-0833, 2021).", "The remaining notes are on the crystal's structure and ground state.", "Tb is calculated as trivalent, with its 4f electrons held in the core, so their moment and levels are left out. Its PAW file is pslibrary's, regenerated with an added f projector that was set by agreement with VASP.", "r²SCAN puts the magnetic metals Cr, Fe and Co too low in energy beside many of their compounds, so one that has been made can seem unstable, most of all where that element is among its competing phases."], "values": {"sites": {"Fe": {"isomer_shift_mm_per_s": 0.0, "quadrupole_splitting_mm_per_s": 0.61, "Vzz_1e21_V_per_m2": 3.67, "asymmetry": 0, "Vzz_axis": "along ⟨111⟩"}}}, "structure": {"cell": {"a": 7.758}, "sites": [["Tb", "2a", 0, 0, 0], ["Fe", "8c", 0.25, 0.25, 0.25], ["P", "24g", 0, 0.15, 0.3522]], "relaxed_in": "r²SCAN", "starting_structure": "a calculated one from the Materials Project"}, "ground_state": {"method": "r²SCAN", "program": "our DFT code", "energy_above_hull_meV_per_atom": 24, "magnetic_order_without_4f_moments": "none"}, "notes_on_the_results": {"notes": ["By Löwdin's projections, Fe's d orbitals hold 7.12 electrons, and dxy + dx²−y² − (dxz + dyz)/2 − dz² is −0.02, with z along the axis of Vzz. These counts move charge from anions to cations, so they compare only between sites with like neighbours, and to about 0.03 electron. A positive imbalance makes Vzz more positive, but uneven p orbitals, which aren't counted, often outweigh it.", "The isomer shift is against α-iron, at room temperature, from the density at the nucleus by a straight line that is fitted to the measured shifts of 37 sites. Any hyperfine field from the 4f moments of Tb is left out."]}, "run_times": {"this_property": ["Our DFT code, r²SCAN single point with electric field gradients (17 atoms, 864 k-points): 10 s on 16 vCPUs (AMD EPYC).", "Our DFT code, r²SCAN single point with electric field gradients (17 atoms, 8×8×8 k-mesh): 20 s on 4 vCPUs (AMD EPYC).", "Our DFT code, r²SCAN single point (17 atoms, 8×8×8 k-mesh): 23 s on 4 vCPUs (AMD EPYC).", "Together these used 5.5 vCPU-minutes."]}}